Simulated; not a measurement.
{"formula": "Pd3SbP", "space_group": "P2_1/c", "property": "electric field gradients and quadrupole couplings", "method": {"name": "r²SCAN", "program": "dft", "known_error": "In our tests on 74 crystals, 83 quadrupole couplings of various elements lay typically 10% from the measured ones, and within 25% four times in five, though small ones can be far off."}, "notes": ["The gradients are for atoms at rest. Vzz is the tensor's principal value of largest size. A coupling is the size of eQVzz/h, for the isotope's tabulated quadrupole moment Q (Stone, IAEA, INDC(NDS)-0833, 2021). A site's number counts its element's sites in the structure's order.", "Spin–orbit coupling is left out, which can move the gradients at and beside Sb. In our tests it moved some heavy elements' by next to nothing, and Bi's in Bi₂Se₃ by over half."], "caution": "Some of these results are doubtful; see the notes after them.", "values": {"sites": {"Pd1": {"Vzz_1e21_V_per_m2": null}, "Pd2": {"Vzz_1e21_V_per_m2": null}, "Pd3": {"Vzz_1e21_V_per_m2": null}, "Sb": {"Vzz_1e21_V_per_m2": -6.27, "asymmetry": 0.43, "Vzz_axis": "at 46° to its shortest bond (to Pd)", "isotope": "121Sb", "quadrupole_coupling_size_MHz": 82.4, "highest_NQR_line_MHz": 23.9}, "P": {"Vzz_1e21_V_per_m2": 4.23, "asymmetry": 0.47}}}, "structure": {"cell": {"a": 7.054, "b": 5.504, "c": 9.051, "beta": 101.74}, "sites": [["Pd", "4e", 0.0254, 0.1875, 0.3054], ["Pd", "4e", 0.231, 0.0339, 0.0758], ["Pd", "4e", 0.3627, 0.6837, 0.8905], ["Sb", "4e", 0.4136, 0.1972, 0.8391], ["P", "4e", 0.0494, 0.6907, 0.9509]], "relaxed_in": "r²SCAN", "starting_structure": "a calculated one from the Alexandria database"}, "ground_state": {"method": "r²SCAN", "program": "dft", "energy_above_hull_meV_per_atom": 77, "magnetic_order": "none"}, "notes_on_the_results": {"notes": ["In 10²¹ V/m², Vzz comes out as +2.31 (asymmetry 0.38) at Pd1, +4.23 (asymmetry 0.78) at Pd2 and +3.13 (asymmetry 0.25) at Pd3. That isn't given as a value, since it's what is left of large parts that cancel, on which our codes have disagreed.", "By Löwdin's projections, Sb's p orbital along the axis of Vzz holds 1.14 electrons, and the two across it 1.09 each on average. These counts move charge from anions to cations, so they compare only between sites with like neighbours, and to about 0.03 electron. In our tests an imbalance of under 0.2 electron followed the gradient poorly.", "At P, a coarser mesh of k-points may change the gradient by up to a quarter, or by 0.04 × 10²¹ V/m² where it is small."]}, "run_times": {"this_property": ["r²SCAN single point with electric field gradients, 2 runs (20 atoms): 28 s (252 k-points) and 46 s (560 k-points) on 16 vCPUs (Intel Xeon).", "r²SCAN single point (20 atoms, 252 k-points): 51 s on 16 vCPUs (Intel Xeon).", "Together these used 33 vCPU-minutes."]}}